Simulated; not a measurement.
{"formula": "Sr3Cd8Ge4", "space_group": "I4/mmm", "property": "Seebeck coefficient against doping and temperature", "of": {"carriers": "holes"}, "method": {"name": "Boltzmann equation at a constant relaxation time, on r²SCAN's bands with spin–orbit coupling", "program": "The DFT code and BoltzTraP2 26.3.1", "known_error": "In our tests on six undoped semimetals at 300 K, it had the wrong sign in four, and missed the measured coefficients by 9 to 177 μV/K. In later tests with the DFT code on ScAs and WSi₂, whose bands overlap by over 1 eV, it had the right signs, and missed their small coefficients by up to 7 μV/K. Our only test on a doped crystal whose bands overlap by over 0.1 eV in r²SCAN was Cu₃SbSe₄, which is really a semiconductor, and there it missed measured coefficients by up to 340 μV/K."}, "notes": ["Each mass is that of one parabolic band with as many holes and the same conductivity or Seebeck coefficient. Those are of the holes alone, and count the undoped crystal's own among them.", "The values without an axis are for grains of all orientations side by side.", "While one sign of carrier conducts, the coefficient depends on how the relaxation time changes with energy, and not on its length. The second set of values has scattering in proportion to the density of states, which in doped crystals missed measurements by more, nearly always falling short, and sometimes had the wrong sign. Among undoped semimetals it had the measured sign in CoSi, NbP, NbAs, TaAs and ScAs, but on r²SCAN's bands not in Fe₂VAl.", "Doping only moves the Fermi level in the static crystal's bands, which is crude at 10²¹ per cm³. Phonon drag and polarons are left out, and whether the crystal can be so doped or so heated isn't calculated."], "caution": "Some of these results are doubtful; see the notes after them.", "values": {"seebeck_coefficient_microvolt_per_K": null}, "structure": {"cell": {"a": 4.516, "c": 35.941}, "sites": [["Sr", "2a", 0, 0, 0], ["Sr", "4e", 0, 0, 0.3291], ["Cd", "4d", 0, 0.5, 0.25], ["Cd", "4e", 0, 0, 0.1303], ["Cd", "8g", 0, 0.5, 0.0816], ["Ge", "4e", 0, 0, 0.2039], ["Ge", "4e", 0, 0, 0.4651]], "relaxed_in": "r²SCAN", "starting_structure": "a calculated one from the Open Quantum Materials Database"}, "ground_state": {"method": "r²SCAN", "program": "dft", "energy_above_hull_meV_per_atom": 0, "magnetic_order": "none"}, "notes_on_the_results": {"notes": ["The interpolation puts a band edge 47 meV beyond every calculated level, which is more than our check allows. So the figures are only a guide, and aren't counted as this crystal's values.", "The undoped crystal's own electrons and holes change the coefficient by 10 μV/K or more up to 10²¹ per cm³ at 300 K, up to 10²¹ at 600 K and up to 10²¹ at 900 K, and the second set's often at heavier doping and lower temperature too. Those values hang on the overlap, and on giving electrons and holes the same relaxation time. r²SCAN can close a real gap.", "The bands have an overlap of 2.39 eV, against an overlap of 2.27 eV without spin–orbit coupling. A narrow gap or an overlap can change much with the method, and these results with it.", "Within 0.3 eV of their top, the valence bands have maxima at a point near k = (0.11, 0.11, 0.36) (8 valleys). Here k is in the reciprocal axes of the conventional cell. Valleys with a barrier of under 15 meV between them count as one.", "BoltzTraP2 interpolated the bands from 617 k-points that symmetry leaves distinct, and misses further points in and around the overlap by about 7 meV.", "If the real crystal has a gap, even HSE06 may leave it too narrow or closed, since the structure was relaxed without one, which can move the bonds that set it.", "The undoped values hang on the overlap, and the coefficient above all on the assumption that electrons and holes have the same relaxation time. At 300, 600 and 900 K the two sets disagree even in its sign, so the bands alone don't settle it.", "The highest power factor is sought among the dopings of 10¹⁷ to 10²¹ per cm³ that give the coefficient the carriers' own sign, and leave the Fermi level within 0.5 eV of the overlap. At 600 and 900 K it is still rising at one of those limits. At 300, 600 and 900 K its coefficient is under 100 μV/K in size, so the carriers' own conduction of heat would leave a poor thermoelectric."]}, "run_times": {"this_property": ["r²SCAN+SOC single point with band energies, 6 runs (15 atoms, 243 k-points): from 40 s (bands at 21 k-points) to 4.6 min (bands at 130 k-points) on 16 vCPUs (Intel Xeon), summing to 17 min.", "BoltzTraP2, band interpolation and Boltzmann transport (15 atoms, 21 bands, 617 irreducible k-points): 13 s on 4 vCPUs (AMD EPYC).", "BoltzTraP2, band interpolation and search for valleys (15 atoms, 21 bands, 617 irreducible k-points): 9 s on 4 vCPUs (AMD EPYC).", "Together these used 4.7 vCPU-hours."]}}